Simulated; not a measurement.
{"formula": "La2YSb3", "space_group": "P-3m1", "property": "Mössbauer parameters", "of": {"nucleus": "121Sb"}, "method": {"name": "r²SCAN+rVV10", "program": "dft", "known_error": "In our tests its isomer shifts missed 16 measured ones by 0.5 mm/s on average, and its quadrupole couplings missed 83 measured ones of various elements, three of them Sb's, by 10% in the median."}, "notes": ["The parameters are for atoms at rest. Velocities are for the γ ray of 37.13 keV. The coupling is eQVzz, for the ground level's tabulated quadrupole moment Q of −543 mb (Stone, IAEA, INDC(NDS)-0833, 2021). A site's number counts its element's sites in the structure's order.", "The isomer shift is against InSb, from the density at the nucleus by a straight line that is fitted to the measured shifts of 16 sites. In our tests that line put InSb itself at +0.47 mm/s, and not at zero. How well it ranks similar crystals hasn't been tested.", "Spin–orbit coupling is left out, which can move the gradients at and beside Sb. In our tests it moved some heavy elements' by next to nothing, and Bi's in Bi₂Se₃ by over half."], "structure": {"cell": {"a": 4.539, "c": 11.104}, "sites": [["La", "2d", "1/3", "2/3", 0.3271], ["Y", "1a", 0, 0, 0], ["Sb", "1b", 0, 0, 0.5], ["Sb", "2d", "1/3", "2/3", 0.845]], "relaxed_in": "r²SCAN+rVV10", "starting_structure": "a calculated one from the Open Quantum Materials Database"}, "values": {"sites": {"Sb1": {"isomer_shift_mm_per_s": 1.03, "quadrupole_coupling_mm_per_s": -0.01, "Vzz_1e21_V_per_m2": 0.03, "asymmetry": 0, "Vzz_axis": "along c"}, "Sb2": {"isomer_shift_mm_per_s": 1.24, "quadrupole_coupling_mm_per_s": 0.02, "Vzz_1e21_V_per_m2": -0.039, "asymmetry": 0, "Vzz_axis": "along c"}}, "mean_isomer_shift_mm_per_s": 1.17}, "ground_state": {"method": "r²SCAN+rVV10", "program": "dft", "energy_above_hull_meV_per_atom": 6, "magnetic_order": "none"}, "notes_on_the_results": {"notes": ["By Löwdin's projections, Sb1's valence shell holds 1.54 s and 3.90 p electrons, of which the p orbital along the axis of Vzz holds 1.30 electrons, and the two across it 1.30 each on average; Sb2's valence shell holds 1.55 s and 3.97 p electrons, of which the p orbital along the axis of Vzz holds 1.32 electrons, and the two across it 1.33 each on average. These counts move charge from anions to cations, so they compare only between sites with like neighbours, and to about 0.03 electron. In our tests an imbalance of under 0.2 electron followed the gradient poorly. In a few test crystals an s electron was worth about −19 mm/s of shift, and a p electron +1."]}, "run_times": {"this_property": ["r²SCAN+rVV10 single point with electric field gradients, 2 runs (6 atoms): 9 s (1,125 k-points) and 12 s (1,944 k-points) on 16 vCPUs (AMD EPYC).", "r²SCAN+rVV10 single point (6 atoms, 605 k-points): 22 s on 4 vCPUs (AMD EPYC).", "Together these used 7.1 vCPU-minutes."]}}